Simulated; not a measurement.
{"formula": "RbKCuF4", "space_group": "Cmcm", "property": "band gap", "method": {"name": "HSE06, without phonons or spin–orbit coupling", "program": "dft", "known_error": "In our tests on 44 magnetic insulators of 3d metals, HSE06 missed the measured gap, mostly an edge of absorption, by 0.7 eV on average, and was usually too wide."}, "notes": ["Excitations within a partly filled d shell can absorb light far below this gap.", "Coordinates of k are in the reciprocal axes of the conventional cell.", "The remaining notes are on the crystal's structure and ground state.", "Without a U, r²SCAN can turn an insulating oxide or halide with moments into a metal.", "r²SCAN can give a metal moments that are too large, or that the real one lacks, and can choose the wrong order."], "caution": "The crystal's structure or ground state is in some doubt; see the notes after the results.", "values": {"band_gap_eV": 2.88, "gap_type": "direct", "valence_top_at": "zone-boundary point k = (0, 1, 0)", "conduction_bottom_at": "zone-boundary point k = (0, 1, 0)", "least_direct_gap_eV": 2.88, "sizes_of_the_largest_moments_within_atomic_spheres_μB": {"Cu": 0.83}}, "structure": {"cell": {"a": 5.867, "b": 13.024, "c": 5.868}, "sites": [["Rb", "4c", 0, 0.1034, 0.25], ["K", "4c", 0, 0.3871, 0.25], ["Cu", "4c", 0, 0.7475, 0.25], ["F", "4c", 0, 0.5993, 0.25], ["F", "4c", 0, 0.8943, 0.25], ["F", "8d", 0.25, 0.25, 0]], "relaxed_in": "r²SCAN", "starting_structure": "a calculated one from the Alexandria database"}, "ground_state": {"method": "r²SCAN", "program": "dft", "energy_above_hull_meV_per_atom": 23, "band_gap_eV": 0.0, "magnetic_order": "ferromagnetic", "kind_of_order_is_decided_in_this_method": false}, "notes_on_the_results": {"notes": ["Both edges belong to the minority spin.", "The valence bands are as high at Γ, to within 0.01 eV.", "The structure was relaxed as a metal's, since r²SCAN leaves it no gap.", "The remaining notes are on the crystal's structure and ground state.", "The magnetic order is undecided, since the lowest states are too close to rank with confidence."]}, "run_times": {"this_property": ["HSE06 single point with band energies, 2 runs (14 atoms, 72 k-points, spin-polarised): 76 s (bands at 12 k-points) and 87 s (bands at 5 k-points) on 16 vCPUs (Intel Xeon)."]}}